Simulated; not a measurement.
{"formula": "ZnNiCrO(PO4)2", "space_group": "Pnma", "property": "Bader charges", "method": {"name": "r²SCAN+U (U = 2.4 eV on Ni and 1 eV on Cr), with Bader's analysis of the density", "program": "our DFT code", "known_error": "In our tests on over 100 crystals, our DFT code's and VASP's mean charges of an element differed by 0.01 e in the median, and by about 0.3 e at most, in perchlorates, where our DFT code's match a calculation with all the electrons."}, "notes": ["Sites are numbered by element in the order of the structure's list, and are given only where an element's atoms differ by 0.05 e or more.", "A Bader charge is not an oxidation state: in a salt it's usually smaller, and in an alloy it also counts how the atoms share the space.", "Our own script averages the atoms' charges, and gives any maximum of the density on a bond between two like atoms of a non-metal or metalloid to those atoms.", "The remaining notes are on the crystal's structure and ground state.", "In our tests on oxides, the gap in r²SCAN with a U missed measured ones by 0.5 eV on average, and was about as often too wide as too narrow.", "r²SCAN+U can choose the wrong magnetic order, or give one to a crystal that really has none."], "values": {"mean_charges_e": {"Zn": 1.47, "Ni": 1.42, "Cr": 2.11, "P": 3.88, "O": -1.42}, "charges_of_unlike_sites_e": {"P1": 3.85, "P2": 3.92, "O1": -1.45, "O2": -1.01, "O3": -1.45, "O4": -1.44, "O5": -1.5, "O6": -1.47, "O7": -1.48}, "mean_basin_volumes_Å3": {"Zn": 10.7, "Ni": 8.7, "Cr": 6.9, "P": 2.8, "O": 14.0}}, "structure": {"cell": {"a": 13.885, "b": 6.168, "c": 7.355}, "sites": [["Zn", "4c", 0.222, 0.25, 0.0677], ["Ni", "4a", 0, 0, 0], ["Cr", "4c", 0.1158, 0.25, 0.6456], ["P", "4c", 0.3031, 0.25, 0.6175], ["P", "4c", 0.4322, 0.25, 0.1485], ["O", "4c", 0.0135, 0.25, 0.4882], ["O", "4c", 0.0531, 0.25, 0.8478], ["O", "4c", 0.2258, 0.25, 0.4681], ["O", "4c", 0.2388, 0.25, 0.7936], ["O", "4c", 0.4757, 0.25, 0.3377], ["O", "8d", 0.1378, 0.5602, 0.6233], ["O", "8d", 0.1391, 0.536, 0.1111]], "relaxed_in": "r²SCAN+U (U = 2.4 eV on Ni and 1 eV on Cr)", "starting_structure": "a calculated one from the Materials Project"}, "ground_state": {"method": "r²SCAN+U", "program": "our DFT code", "energy_above_hull_meV_per_atom": 53, "magnetic_order": "ferrimagnetic"}, "run_times": {"this_property": ["Our DFT code, r²SCAN+U single point with Bader charges (56 atoms, 64 k-points, spin-polarised): 6.0 min on 16 vCPUs (Intel Xeon)."]}}